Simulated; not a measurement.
{"material": "K on F-terminated diamond(110)", "family": "contacts to diamond", "design": {"semiconductor": "diamond", "face": "(110)", "contact": "K", "termination": "F"}, "name": "K on F-terminated diamond(110)", "semiconductor": "diamond", "semiconductor_face": "(110)", "contact": "K", "contact_structure": "bcc", "contact_space_group": "Im-3m", "spin": "none, so any magnetic order is left out", "terminating_element": "F", "segregated_element": null, "method": "Periodic cells of alternating semiconductor and contact, each with two interfaces and its own orientation of the contact, which takes the strain. The learned potential PET-MAD chose each cell's endings and arrangement. Our DFT code then relaxed all but the semiconductor's middle in r²SCAN (PAW, 480 eV). A barrier joins r²SCAN's Fermi level to the bulk's HSE06 band edges through the electrostatic potential in that middle, with spin–orbit coupling in the valence edge. It and the interface energy are means of the cell's two interfaces. The interface energy is against the bulk semiconductor and the strained contact, whose strain energy is the learned potential's, at the chemical potentials given, which are in the middle of any range that is left free, and against the pure element for any added atoms. That with no reservoir has each cell at the potentials that favour it least, of those that the two crystals allow. A relaxation has settled once its forces are under 0.12 eV/Å and the next step promises under 0.03 eV, or once they are under 0.35 eV/Å and two steps have gained under 0.03 eV.", "check_against_measurements": {"summary": "This method failed its comparison with measurements on such contacts. Against published hole barriers of 38 contacts on bare or terminated diamond, it was 0.62 eV off (root mean square), and 0.31 eV too high on average. The difference between two contacts or terminations was 0.66 eV off, which ties with the 0.67 eV of predicting none. Compounds and interface energies are unchecked. That comparison came before terminated faces were made to keep their order, and a rerun of most of those cases was no better. The calculated gap is 5.30 eV, against a measured 5.47 (as quoted by Baumann and Nemanich, Journal of Applied Physics 83, 2072, 1998). So these values are this method's, and aren't known to be a real contact's.", "properties": {}}, "notes": ["the interface energy includes the added atoms' binding, against their own gas or crystal, so it can be negative", "every interface is clean and at 0 K; the search lets the outer 3 to 4 Å of each crystal mix, which for a reactive metal can take up most or all of the contact, as that may be only 11 Å thick", "the search is short and can miss the lowest arrangement, and the barriers have no image lowering or band bending", "the k-mesh is shifted to leave out the zone's centre, so states at a band's very edge aren't sampled; a negative barrier means that the Fermi level lies in the band, and its size is rough", "VASP supplied the band edges' small steps from the k-mesh to the true extrema, and the spin–orbit shift", "each face has one terminating atom for each of its outer atoms, and the search favoured arrangements that keep that layer on it under the contact"], "caution": "Some of these results are doubtful; see the notes after them.", "electron_barrier_eV": 0.48, "hole_barrier_eV": 4.82, "hse06_band_gap_eV": 5.3, "interface_energy_J_per_m2": -4.79, "interface_energy_with_no_reservoir_J_per_m2": -4.79, "values_are": "means over the cells", "cells_without_a_result": 0, "barrier_standard_error_eV": 0.12, "barrier_standard_error_is": "from the 0.23 eV by which such a contact's cells usually scatter", "chemical_potentials_against_the_elements_eV": {"C": 0.0, "K": 0.0}, "cells": [{"contact_face": "(110)", "contact_strains_percent": [-5.7, -5.7], "area_angstrom2": 35.9, "formula": "C112F16K8", "electron_barrier_eV": 0.58, "hole_barrier_eV": 4.72, "interface_energy_J_per_m2": -4.83, "rough_electron_barriers_at_the_semiconductors_upper_and_lower_faces_from_the_field_in_its_middle_eV": [0.67, 0.49], "k_mesh": [6, 4, 1], "largest_force_eV_per_angstrom": 0.173, "relaxation_settled": true, "thickest_mixed_layer_angstrom": 0.0, "contact_atoms": 8, "contact_atoms_over_3.6_angstrom_from_the_semiconductors": 8, "structure_from_the_learned_potential": {"lattice_angstrom": [[5.035, 0.0, 0.0], [0.0, 7.121, 0.0], [1.133, -1.896, 34.889]], "species": ["K", "K", "F", "F", "F", "F", "F", "F", "F", "F", "C", "C", "C", "C", "C", "C", "C", "C", "C", "C", "C", "C", "C", "C", "C", "C", "C", "C", "C", "C", "C", "C", "C", "C", "C", "C", "C", "C", "C", "C", "C", "C", "C", "C", "C", "C", "C", "C", "C", "C", "C", "C", "C", "C", "C", "C", "C", "C", "C", "C", "C", "C", "C", "C", "C", "C", "C", "C", "C", "C", "C", "C", "C", "C", "C", "C", "C", "C", "C", "C", "C", "C", "C", "C", "C", "C", "C", "C", "C", "C", "C", "C", "C", "C", "C", "C", "C", "C", "C", "C", "C", "C", "C", "C", "C", "C", "C", "C", "C", "C", "C", "C", "C", "C", "C", "C", "C", "C", "C", "C", "C", "C", "F", "F", "F", "F", "F", "F", "F", "F", "K", "K", "K", "K", "K", "K"], "cartesian_positions_angstrom": [[1.272, 3.062, -10.24], [3.789, 6.623, -10.24], [3.773, 1.451, -8.244], [1.259, 5.012, -8.242], [1.26, 1.438, -8.224], [3.776, 4.997, -8.226], [2.527, 3.296, -8.029], [2.517, 6.856, -8.03], [5.032, 3.294, -8.032], [5.044, 6.86, -8.029], [1.26, 1.827, -6.881], [3.777, 1.823, -6.892], [1.26, 5.385, -6.89], [3.778, 5.39, -6.884], [2.518, 6.212, -6.832], [2.519, 2.65, -6.833], [5.038, 6.213, -6.833], [5.035, 2.651, -6.835], [3.778, 0.873, -5.683], [1.259, 0.875, -5.677], [1.261, 4.432, -5.684], [3.778, 4.435, -5.68], [0.002, 0.01, -5.649], [2.517, 0.012, -5.649], [2.52, 3.571, -5.651], [5.036, 3.572, -5.652], [1.26, 5.344, -4.41], [3.777, 1.784, -4.409], [3.777, 5.345, -4.407], [1.26, 1.785, -4.408], [5.036, 2.672, -4.4], [5.036, 6.232, -4.398], [2.518, 6.232, -4.398], [2.518, 2.672, -4.399], [0.0, 0.0, -3.147], [3.777, 4.451, -3.147], [0.0, 3.561, -3.147], [3.777, 0.89, -3.147], [2.518, 0.0, -3.147], [1.259, 4.451, -3.147], [2.518, 3.561, -3.147], [1.259, 0.89, -3.147], [1.259, 1.78, -1.888], [0.0, 6.231, -1.888], [1.259, 5.341, -1.888], [0.0, 2.67, -1.888], [3.777, 1.78, -1.888], [2.518, 6.231, -1.888], [3.777, 5.341, -1.888], [2.518, 2.67, -1.888], [2.518, 3.561, -0.629], [1.259, 0.89, -0.629], [2.518, 0.0, -0.629], [1.259, 4.451, -0.629], [0.0, 3.561, -0.629], [3.777, 0.89, -0.629], [0.0, 0.0, -0.629], [3.777, 4.451, -0.629], [3.777, 5.341, 0.629], [2.518, 2.67, 0.629], [3.777, 1.78, 0.629], [2.518, 6.231, 0.629], [1.259, 5.341, 0.629], [0.0, 2.67, 0.629], [1.259, 1.78, 0.629], [0.0, 6.231, 0.629], [0.0, 0.0, 1.888], [3.777, 4.451, 1.888], [0.0, 3.561, 1.888], [3.777, 0.89, 1.888], [2.518, 0.0, 1.888], [1.259, 4.451, 1.888], [2.518, 3.561, 1.888], [1.259, 0.89, 1.888], [1.259, 1.78, 3.147], [0.0, 6.231, 3.147], [1.259, 5.341, 3.147], [0.0, 2.67, 3.147], [3.777, 1.78, 3.147], [2.518, 6.231, 3.147], [3.777, 5.341, 3.147], [2.518, 2.67, 3.147], [2.518, 0.002, 4.405], [1.26, 4.451, 4.402], [1.259, 0.888, 4.402], [3.777, 4.45, 4.402], [3.776, 0.89, 4.402], [5.035, 0.003, 4.404], [2.518, 3.563, 4.404], [0.001, 3.564, 4.404], [3.777, 5.342, 5.658], [1.258, 5.341, 5.658], [1.259, 1.781, 5.657], [2.517, 6.228, 5.664], [3.777, 1.782, 5.658], [0.0, 6.23, 5.663], [0.0, 2.669, 5.662], [2.518, 2.669, 5.663], [3.777, 4.453, 6.913], [1.258, 4.452, 6.912], [3.777, 0.892, 6.911], [1.261, 0.891, 6.911], [5.036, 0.006, 6.922], [2.519, 0.003, 6.924], [2.518, 3.566, 6.922], [-0.001, 3.565, 6.922], [1.257, 5.353, 8.163], [3.778, 5.354, 8.165], [3.777, 1.793, 8.162], [1.261, 1.792, 8.163], [5.036, 6.217, 8.192], [2.518, 6.213, 8.196], [5.037, 2.653, 8.194], [2.52, 2.656, 8.192], [1.259, 4.431, 9.343], [3.78, 4.431, 9.344], [1.261, 0.872, 9.344], [3.776, 0.872, 9.342], [2.518, 0.043, 9.403], [2.519, 3.609, 9.396], [5.035, 0.05, 9.397], [0.001, 3.602, 9.402], [1.254, 5.077, 10.539], [1.267, 1.514, 10.542], [3.785, 5.075, 10.542], [3.769, 1.518, 10.538], [2.52, 6.791, 10.756], [5.036, 6.778, 10.741], [2.52, 3.219, 10.741], [0.006, 3.229, 10.755], [2.501, 4.865, 12.75], [5.017, 1.304, 12.749], [2.476, 2.217, 16.681], [5.003, 5.778, 16.681], [4.908, 2.097, 20.721], [2.397, 5.656, 20.718]]}, "structure_relaxed_in_r2scan": {"lattice_angstrom": [[5.035, 0.0, 0.0], [0.0, 7.121, 0.0], [1.164, -1.761, 35.084]], "species": ["K", "K", "F", "F", "F", "F", "F", "F", "F", "F", "C", "C", "C", "C", "C", "C", "C", "C", "C", "C", "C", "C", "C", "C", "C", "C", "C", "C", "C", "C", "C", "C", "C", "C", "C", "C", "C", "C", "C", "C", "C", "C", "C", "C", "C", "C", "C", "C", "C", "C", "C", "C", "C", "C", "C", "C", "C", "C", "C", "C", "C", "C", "C", "C", "C", "C", "C", "C", "C", "C", "C", "C", "C", "C", "C", "C", "C", "C", "C", "C", "C", "C", "C", "C", "C", "C", "C", "C", "C", "C", "C", "C", "C", "C", "C", "C", "C", "C", "C", "C", "C", "C", "C", "C", "C", "C", "C", "C", "C", "C", "C", "C", "C", "C", "C", "C", "C", "C", "C", "C", "C", "C", "F", "F", "F", "F", "F", "F", "F", "F", "K", "K", "K", "K", "K", "K"], "cartesian_positions_angstrom": [[1.268, 3.189, -10.437], [3.784, 6.752, -10.433], [3.772, 1.483, -8.294], [1.254, 5.038, -8.291], [1.257, 1.472, -8.285], [3.775, 5.032, -8.284], [2.52, 3.323, -8.015], [2.515, 6.885, -8.013], [5.036, 3.326, -8.015], [5.04, 6.885, -8.014], [1.259, 1.82, -6.899], [3.777, 1.818, -6.905], [1.259, 5.377, -6.904], [3.777, 5.382, -6.899], [2.517, 6.203, -6.844], [2.518, 2.643, -6.846], [5.037, 6.203, -6.845], [5.035, 2.643, -6.847], [3.776, 0.869, -5.696], [1.259, 0.872, -5.695], [1.26, 4.429, -5.695], [3.776, 4.432, -5.695], [0.002, 0.005, -5.659], [2.516, 0.005, -5.659], [2.518, 3.564, -5.66], [5.035, 3.565, -5.66], [1.259, 5.342, -4.41], [3.777, 1.78, -4.41], [3.777, 5.341, -4.408], [1.259, 1.779, -4.409], [5.036, 2.671, -4.403], [5.035, 6.231, -4.402], [2.519, 6.231, -4.403], [2.517, 2.67, -4.404], [0.0, 0.0, -3.147], [3.777, 4.451, -3.147], [0.0, 3.561, -3.147], [3.777, 0.89, -3.147], [2.518, 0.0, -3.147], [1.259, 4.451, -3.147], [2.518, 3.561, -3.147], [1.259, 0.89, -3.147], [1.259, 1.78, -1.888], [0.0, 6.231, -1.888], [1.259, 5.341, -1.888], [0.0, 2.67, -1.888], [3.777, 1.78, -1.888], [2.518, 6.231, -1.888], [3.777, 5.341, -1.888], [2.518, 2.67, -1.888], [2.518, 3.561, -0.629], [1.259, 0.89, -0.629], [2.518, 0.0, -0.629], [1.259, 4.451, -0.629], [0.0, 3.561, -0.629], [3.777, 0.89, -0.629], [0.0, 0.0, -0.629], [3.777, 4.451, -0.629], [3.777, 5.341, 0.629], [2.518, 2.67, 0.629], [3.777, 1.78, 0.629], [2.518, 6.231, 0.629], [1.259, 5.341, 0.629], [0.0, 2.67, 0.629], [1.259, 1.78, 0.629], [0.0, 6.231, 0.629], [0.0, 0.0, 1.888], [3.777, 4.451, 1.888], [0.0, 3.561, 1.888], [3.777, 0.89, 1.888], [2.518, 0.0, 1.888], [1.259, 4.451, 1.888], [2.518, 3.561, 1.888], [1.259, 0.89, 1.888], [1.259, 1.78, 3.147], [0.0, 6.231, 3.147], [1.259, 5.341, 3.147], [0.0, 2.67, 3.147], [3.777, 1.78, 3.147], [2.518, 6.231, 3.147], [3.777, 5.341, 3.147], [2.518, 2.67, 3.147], [2.517, 0.0, 4.407], [1.258, 4.45, 4.404], [1.258, 0.89, 4.405], [3.777, 4.45, 4.404], [3.776, 0.89, 4.404], [5.035, -0.0, 4.407], [2.517, 3.561, 4.407], [0.0, 3.56, 4.407], [3.777, 5.34, 5.664], [1.258, 5.34, 5.665], [1.259, 1.78, 5.665], [2.517, 6.229, 5.67], [3.775, 1.779, 5.665], [-0.001, 6.23, 5.671], [-0.001, 2.668, 5.67], [2.517, 2.671, 5.671], [3.776, 4.451, 6.921], [1.258, 4.451, 6.922], [3.776, 0.89, 6.922], [1.258, 0.891, 6.922], [5.035, 0.002, 6.93], [2.516, 0.001, 6.931], [2.517, 3.562, 6.931], [-0.001, 3.561, 6.931], [1.256, 5.348, 8.176], [3.778, 5.346, 8.176], [3.774, 1.786, 8.177], [1.259, 1.787, 8.177], [5.034, 6.213, 8.214], [2.517, 6.21, 8.216], [5.034, 2.649, 8.216], [2.517, 2.652, 8.215], [1.257, 4.425, 9.361], [3.776, 4.423, 9.362], [1.259, 0.865, 9.363], [3.775, 0.865, 9.363], [2.517, 0.039, 9.422], [2.516, 3.602, 9.417], [5.035, 0.044, 9.416], [-0.001, 3.599, 9.422], [1.251, 5.108, 10.53], [1.263, 1.548, 10.532], [3.778, 5.106, 10.531], [3.772, 1.549, 10.532], [2.522, 6.828, 10.81], [5.036, 6.822, 10.801], [2.52, 3.255, 10.802], [-0.002, 3.263, 10.81], [2.505, 4.986, 12.944], [5.024, 1.428, 12.944], [2.502, 2.192, 16.812], [4.996, 5.737, 16.846], [4.935, 2.064, 20.697], [2.432, 5.632, 20.728]]}}, {"contact_face": "(110)", "contact_strains_percent": [-5.7, -5.7], "area_angstrom2": 53.8, "formula": "C180F24K12", "electron_barrier_eV": 0.43, "hole_barrier_eV": 4.87, "interface_energy_J_per_m2": -4.8, "k_mesh": [6, 2, 1], "largest_force_eV_per_angstrom": 0.124, "relaxation_settled": true, "thickest_mixed_layer_angstrom": 0.0, "contact_atoms": 12, "contact_atoms_over_3.6_angstrom_from_the_semiconductors": 12, "structure_from_the_learned_potential": {"lattice_angstrom": [[2.518, 3.561, 0.0], [-10.071, 7.121, 0.0], [-3.797, 2.436, 36.247]], "species": ["K", "K", "K", "F", "F", "F", "F", "F", "F", "F", "F", "F", "F", "F", "F", "C", "C", "C", "C", "C", "C", "C", "C", "C", "C", "C", "C", "C", "C", "C", "C", "C", "C", "C", "C", "C", "C", "C", "C", "C", "C", "C", "C", "C", "C", "C", "C", "C", "C", "C", "C", "C", "C", "C", "C", "C", "C", "C", "C", "C", "C", "C", "C", "C", "C", "C", "C", "C", "C", "C", "C", "C", "C", "C", "C", "C", "C", "C", "C", "C", "C", "C", "C", "C", "C", "C", "C", "C", "C", "C", "C", "C", "C", "C", "C", "C", "C", "C", "C", "C", "C", "C", "C", "C", "C", "C", "C", "C", "C", "C", "C", "C", "C", "C", "C", "C", "C", "C", "C", "C", "C", "C", "C", "C", "C", "C", "C", "C", "C", "C", "C", "C", "C", "C", "C", "C", "C", "C", "C", "C", "C", "C", "C", "C", "C", "C", "C", "C", "C", "C", "C", "C", "C", "C", "C", "C", "C", "C", "C", "C", "C", "C", "C", "C", "C", "C", "C", "C", "C", "C", "C", "C", "C", "C", "C", "C", "C", "C", "C", "C", "C", "C", "C", "C", "C", "C", "C", "C", "C", "C", "C", "C", "C", "C", "C", "F", "F", "F", "F", "F", "F", "F", "F", "F", "F", "F", "F", "K", "K", "K", "K", "K", "K", "K", "K", "K"], "cartesian_positions_angstrom": [[0.715, 2.295, -12.802], [-3.685, 2.991, -12.798], [-5.019, 8.622, -12.775], [-1.219, 4.916, -10.697], [-3.763, 4.889, -10.686], [-7.568, 6.668, -10.68], [-5.054, 6.684, -10.684], [-1.226, 1.347, -10.678], [-7.579, 10.238, -10.668], [-6.292, 4.833, -10.617], [-2.506, 6.729, -10.639], [-6.334, 8.384, -10.614], [-2.462, 3.202, -10.599], [-8.827, 8.375, -10.583], [0.024, 3.202, -10.576], [-3.77, 5.371, -9.394], [-1.244, 5.374, -9.387], [-5.034, 6.204, -9.392], [-7.559, 6.196, -9.38], [-2.51, 6.198, -9.376], [-6.294, 5.376, -9.363], [-7.557, 9.763, -9.37], [-2.502, 2.639, -9.355], [-1.247, 1.808, -9.371], [-6.302, 8.933, -9.361], [0.007, 2.64, -9.333], [1.258, 1.811, -9.337], [-3.773, 4.434, -8.193], [-2.514, 7.135, -8.184], [-3.772, 7.999, -8.181], [-1.252, 4.435, -8.184], [-5.032, 7.138, -8.191], [-2.511, 3.572, -8.174], [-7.554, 7.136, -8.184], [0.001, 0.016, -8.176], [1.263, 4.433, -8.177], [-8.81, 7.997, -8.162], [0.004, 3.574, -8.161], [-6.295, 7.998, -8.176], [-3.774, 5.344, -6.926], [-6.29, 5.342, -6.919], [-5.031, 6.229, -6.926], [-7.551, 6.226, -6.918], [-1.256, 5.346, -6.922], [-2.514, 6.23, -6.923], [-7.552, 9.789, -6.914], [-1.256, 1.784, -6.915], [-2.515, 2.67, -6.916], [-6.293, 8.9, -6.915], [1.26, 1.78, -6.905], [0.001, 2.669, -6.906], [-7.552, 7.122, -5.658], [-2.516, 7.122, -5.662], [-5.033, 7.121, -5.663], [-3.773, 8.01, -5.661], [-8.81, 8.009, -5.654], [-3.775, 4.45, -5.665], [-6.293, 8.008, -5.658], [-1.258, 4.451, -5.663], [-2.515, 3.563, -5.662], [2.518, 3.563, -5.658], [1.261, 4.45, -5.661], [0.0, 3.564, -5.656], [-5.034, 6.23, -4.404], [-2.517, 6.231, -4.403], [-6.293, 5.343, -4.403], [-3.776, 5.342, -4.403], [-2.517, 2.669, -4.403], [-7.551, 6.229, -4.402], [1.26, 1.782, -4.4], [-6.293, 8.904, -4.402], [-1.26, 5.343, -4.404], [-7.553, 9.79, -4.402], [0.001, 2.671, -4.4], [-1.258, 1.781, -4.403], [-7.553, 7.121, -3.147], [-6.294, 8.011, -3.147], [-2.518, 7.121, -3.147], [-3.777, 4.451, -3.147], [-5.036, 7.121, -3.147], [-3.777, 8.011, -3.147], [-2.518, 3.561, -3.147], [-1.259, 4.451, -3.147], [-7.553, 10.682, -3.147], [-8.812, 8.011, -3.147], [0.0, 3.561, -3.147], [-1.259, 0.89, -3.147], [-6.294, 8.902, -1.888], [-7.553, 6.231, -1.888], [-3.777, 5.341, -1.888], [-2.518, 6.231, -1.888], [-6.294, 5.341, -1.888], [-5.036, 6.231, -1.888], [-1.259, 5.341, -1.888], [-2.518, 2.67, -1.888], [-8.812, 8.902, -1.888], [-7.553, 9.792, -1.888], [-1.259, 1.78, -1.888], [0.0, 2.67, -1.888], [-7.553, 7.121, -0.629], [-6.294, 8.011, -0.629], [-2.518, 7.121, -0.629], [-3.777, 4.451, -0.629], [-5.036, 7.121, -0.629], [-3.777, 8.011, -0.629], [-2.518, 3.561, -0.629], [-1.259, 4.451, -0.629], [-7.553, 10.682, -0.629], [-8.812, 8.011, -0.629], [0.0, 3.561, -0.629], [1.259, 4.451, -0.629], [-6.294, 8.902, 0.629], [-7.553, 6.231, 0.629], [-3.777, 5.341, 0.629], [-2.518, 6.231, 0.629], [-6.294, 5.341, 0.629], [-5.036, 6.231, 0.629], [-1.259, 5.341, 0.629], [-2.518, 2.67, 0.629], [-8.812, 8.902, 0.629], [-7.553, 9.792, 0.629], [-1.259, 1.78, 0.629], [0.0, 2.67, 0.629], [-7.553, 7.121, 1.888], [-6.294, 8.011, 1.888], [-2.518, 7.121, 1.888], [-3.777, 4.451, 1.888], [-5.036, 7.121, 1.888], [-3.777, 8.011, 1.888], [-2.518, 3.561, 1.888], [-1.259, 4.451, 1.888], [-7.553, 10.682, 1.888], [-8.812, 8.011, 1.888], [0.0, 3.561, 1.888], [1.259, 4.451, 1.888], [-6.294, 8.902, 3.147], [-7.553, 6.231, 3.147], [-3.777, 5.341, 3.147], [-2.518, 6.231, 3.147], [-6.294, 5.341, 3.147], [-5.036, 6.231, 3.147], [-1.259, 5.341, 3.147], [-2.518, 2.67, 3.147], [-8.812, 8.902, 3.147], [-7.553, 9.792, 3.147], [-1.259, 1.78, 3.147], [0.0, 2.67, 3.147], [-1.258, 4.449, 4.402], [0.001, 3.562, 4.4], [1.26, 4.448, 4.399], [-8.811, 8.01, 4.402], [-2.517, 3.562, 4.399], [-7.554, 7.122, 4.404], [-3.776, 8.011, 4.405], [-5.037, 3.562, 4.402], [-5.034, 7.123, 4.406], [0.002, 0.001, 4.402], [-6.294, 8.009, 4.407], [-3.778, 4.448, 4.406], [-1.259, 1.78, 5.651], [-2.516, 2.672, 5.649], [-2.518, 6.232, 5.656], [1.261, 1.78, 5.658], [-1.257, 5.344, 5.66], [-0.0, 2.669, 5.655], [-6.294, 8.902, 5.666], [-7.551, 9.79, 5.662], [-5.033, 6.232, 5.662], [-7.552, 6.231, 5.667], [-6.292, 5.342, 5.668], [-3.777, 5.344, 5.666], [1.259, 4.434, 6.91], [-2.516, 3.574, 6.902], [-5.032, 3.573, 6.917], [-8.814, 7.999, 6.923], [-5.032, 7.135, 6.922], [-0.001, 3.577, 6.919], [-1.256, 4.434, 6.925], [-0.001, 0.016, 6.925], [-6.293, 7.997, 6.931], [-3.773, 4.433, 6.932], [-3.774, 7.994, 6.938], [-7.552, 7.138, 6.934], [-2.512, 2.642, 8.072], [-1.26, 1.813, 8.086], [-2.505, 6.2, 8.097], [1.25, 1.819, 8.105], [-5.029, 6.199, 8.105], [-6.295, 8.939, 8.121], [-1.249, 5.373, 8.12], [-0.006, 2.646, 8.106], [-6.289, 5.373, 8.139], [-7.56, 9.762, 8.12], [-7.552, 6.206, 8.13], [-3.765, 5.377, 8.135], [-2.495, 3.232, 9.302], [-1.274, 1.284, 9.352], [-2.469, 6.783, 9.328], [-8.854, 8.412, 9.369], [-5.031, 6.767, 9.346], [-6.295, 8.429, 9.396], [-6.269, 4.923, 9.447], [-0.03, 3.146, 9.39], [-1.22, 4.934, 9.438], [-7.56, 6.717, 9.405], [-7.581, 10.257, 9.408], [-3.747, 4.941, 9.455], [-3.749, 6.655, 11.518], [-7.61, 8.704, 11.541], [-1.847, 2.365, 11.547], [-3.78, 4.118, 15.473], [0.607, 3.26, 15.544], [-7.666, 5.861, 15.443], [-3.025, 2.058, 19.495], [-8.778, 8.164, 19.651], [-4.824, 6.541, 19.443]]}, "structure_relaxed_in_r2scan": {"lattice_angstrom": [[2.518, 3.561, 0.0], [-10.071, 7.121, 0.0], [-3.879, 2.438, 36.389]], "species": ["K", "K", "K", "F", "F", "F", "F", "F", "F", "F", "F", "F", "F", "F", "F", "C", "C", "C", "C", "C", "C", "C", "C", "C", "C", "C", "C", "C", "C", "C", "C", "C", "C", "C", "C", "C", "C", "C", "C", "C", "C", "C", "C", "C", "C", "C", "C", "C", "C", "C", "C", "C", "C", "C", "C", "C", "C", "C", "C", "C", "C", "C", "C", "C", "C", "C", "C", "C", "C", "C", "C", "C", "C", "C", "C", "C", "C", "C", "C", "C", "C", "C", "C", "C", "C", "C", "C", "C", "C", "C", "C", "C", "C", "C", "C", "C", "C", "C", "C", "C", "C", "C", "C", "C", "C", "C", "C", "C", "C", "C", "C", "C", "C", "C", "C", "C", "C", "C", "C", "C", "C", "C", "C", "C", "C", "C", "C", "C", "C", "C", "C", "C", "C", "C", "C", "C", "C", "C", "C", "C", "C", "C", "C", "C", "C", "C", "C", "C", "C", "C", "C", "C", "C", "C", "C", "C", "C", "C", "C", "C", "C", "C", "C", "C", "C", "C", "C", "C", "C", "C", "C", "C", "C", "C", "C", "C", "C", "C", "C", "C", "C", "C", "C", "C", "C", "C", "C", "C", "C", "C", "C", "C", "C", "C", "C", "F", "F", "F", "F", "F", "F", "F", "F", "F", "F", "F", "F", "K", "K", "K", "K", "K", "K", "K", "K", "K"], "cartesian_positions_angstrom": [[0.659, 2.267, -13.134], [-3.783, 2.964, -13.1], [-5.019, 8.636, -13.068], [-1.25, 4.888, -10.684], [-3.772, 4.874, -10.669], [-7.562, 6.691, -10.678], [-5.038, 6.701, -10.665], [-1.248, 1.328, -10.674], [-7.562, 10.255, -10.667], [-6.29, 4.857, -10.652], [-2.519, 6.713, -10.652], [-6.308, 8.412, -10.646], [-2.5, 3.163, -10.643], [-8.821, 8.414, -10.64], [0.008, 3.168, -10.634], [-3.776, 5.369, -9.393], [-1.256, 5.372, -9.392], [-5.035, 6.202, -9.391], [-7.554, 6.2, -9.39], [-2.516, 6.197, -9.385], [-6.295, 5.373, -9.384], [-7.556, 9.763, -9.384], [-2.515, 2.637, -9.381], [-1.255, 1.81, -9.386], [-6.296, 8.935, -9.381], [0.002, 2.64, -9.373], [1.258, 1.813, -9.373], [-3.775, 4.436, -8.198], [-2.517, 7.133, -8.195], [-3.777, 7.997, -8.194], [-1.258, 4.437, -8.198], [-5.036, 7.135, -8.197], [-2.516, 3.572, -8.193], [-7.554, 7.135, -8.196], [-0.001, 0.014, -8.192], [1.259, 4.437, -8.193], [-8.812, 7.998, -8.188], [0.001, 3.575, -8.188], [-6.295, 8.0, -8.193], [-3.777, 5.341, -6.927], [-6.294, 5.342, -6.925], [-5.035, 6.23, -6.926], [-7.553, 6.228, -6.924], [-1.258, 5.343, -6.926], [-2.518, 6.229, -6.924], [-7.553, 9.79, -6.921], [-1.258, 1.782, -6.923], [-2.517, 2.669, -6.923], [-6.295, 8.902, -6.922], [1.258, 1.782, -6.92], [0.0, 2.67, -6.921], [-7.553, 7.121, -5.667], [-2.518, 7.12, -5.667], [-5.035, 7.12, -5.668], [-3.776, 8.011, -5.667], [-8.812, 8.012, -5.664], [-3.777, 4.45, -5.668], [-6.294, 8.011, -5.666], [-1.258, 4.45, -5.667], [-2.518, 3.56, -5.667], [2.518, 3.56, -5.665], [1.259, 4.451, -5.666], [0.001, 3.56, -5.665], [-5.036, 6.23, -4.407], [-2.518, 6.23, -4.407], [-6.295, 5.341, -4.407], [-3.776, 5.341, -4.408], [-2.519, 2.671, -4.408], [-7.554, 6.231, -4.407], [1.259, 1.78, -4.406], [-6.294, 8.901, -4.407], [-1.26, 5.341, -4.408], [-7.553, 9.791, -4.406], [0.0, 2.67, -4.406], [-1.259, 1.781, -4.407], [-7.553, 7.121, -3.147], [-6.294, 8.011, -3.147], [-2.518, 7.121, -3.147], [-3.777, 4.451, -3.147], [-5.036, 7.121, -3.147], [-3.777, 8.011, -3.147], [-2.518, 3.561, -3.147], [-1.259, 4.451, -3.147], [-7.553, 10.682, -3.147], [-8.812, 8.011, -3.147], [0.0, 3.561, -3.147], [-1.259, 0.89, -3.147], [-6.294, 8.902, -1.888], [-7.553, 6.231, -1.888], [-3.777, 5.341, -1.888], [-2.518, 6.231, -1.888], [-6.294, 5.341, -1.888], [-5.036, 6.231, -1.888], [-1.259, 5.341, -1.888], [-2.518, 2.67, -1.888], [-8.812, 8.902, -1.888], [-7.553, 9.792, -1.888], [-1.259, 1.78, -1.888], [0.0, 2.67, -1.888], [-7.553, 7.121, -0.629], [-6.294, 8.011, -0.629], [-2.518, 7.121, -0.629], [-3.777, 4.451, -0.629], [-5.036, 7.121, -0.629], [-3.777, 8.011, -0.629], [-2.518, 3.561, -0.629], [-1.259, 4.451, -0.629], [-7.553, 10.682, -0.629], [-8.812, 8.011, -0.629], [0.0, 3.561, -0.629], [1.259, 4.451, -0.629], [-6.294, 8.902, 0.629], [-7.553, 6.231, 0.629], [-3.777, 5.341, 0.629], [-2.518, 6.231, 0.629], [-6.294, 5.341, 0.629], [-5.036, 6.231, 0.629], [-1.259, 5.341, 0.629], [-2.518, 2.67, 0.629], [-8.812, 8.902, 0.629], [-7.553, 9.792, 0.629], [-1.259, 1.78, 0.629], [0.0, 2.67, 0.629], [-7.553, 7.121, 1.888], [-6.294, 8.011, 1.888], [-2.518, 7.121, 1.888], [-3.777, 4.451, 1.888], [-5.036, 7.121, 1.888], [-3.777, 8.011, 1.888], [-2.518, 3.561, 1.888], [-1.259, 4.451, 1.888], [-7.553, 10.682, 1.888], [-8.812, 8.011, 1.888], [0.0, 3.561, 1.888], [1.259, 4.451, 1.888], [-6.294, 8.902, 3.147], [-7.553, 6.231, 3.147], [-3.777, 5.341, 3.147], [-2.518, 6.231, 3.147], [-6.294, 5.341, 3.147], [-5.036, 6.231, 3.147], [-1.259, 5.341, 3.147], [-2.518, 2.67, 3.147], [-8.812, 8.902, 3.147], [-7.553, 9.792, 3.147], [-1.259, 1.78, 3.147], [0.0, 2.67, 3.147], [-1.259, 4.45, 4.409], [0.0, 3.559, 4.405], [1.258, 4.45, 4.408], [-8.812, 8.01, 4.408], [-2.518, 3.559, 4.404], [-7.554, 7.119, 4.407], [-3.777, 8.011, 4.41], [-5.036, 3.559, 4.405], [-5.036, 7.119, 4.406], [-0.001, -0.0, 4.406], [-6.294, 8.01, 4.409], [-3.777, 4.45, 4.409], [-1.261, 1.781, 5.666], [-2.518, 2.67, 5.66], [-2.519, 6.23, 5.661], [1.258, 1.78, 5.668], [-1.26, 5.343, 5.668], [-0.001, 2.668, 5.661], [-6.294, 8.904, 5.669], [-7.555, 9.791, 5.663], [-5.035, 6.229, 5.662], [-7.553, 6.23, 5.665], [-6.294, 5.342, 5.671], [-3.777, 5.342, 5.669], [1.256, 4.432, 6.943], [-2.519, 3.569, 6.919], [-5.036, 3.567, 6.923], [-8.814, 7.993, 6.946], [-5.036, 7.128, 6.921], [-0.003, 3.569, 6.921], [-1.26, 4.434, 6.946], [-0.002, 0.008, 6.928], [-6.295, 7.994, 6.948], [-3.777, 4.432, 6.95], [-3.777, 7.992, 6.95], [-7.554, 7.129, 6.925], [-2.519, 2.644, 8.102], [-1.262, 1.817, 8.137], [-2.515, 6.201, 8.108], [1.253, 1.819, 8.141], [-5.034, 6.202, 8.108], [-6.296, 8.94, 8.149], [-1.256, 5.376, 8.152], [-0.006, 2.646, 8.108], [-6.294, 5.377, 8.154], [-7.557, 9.763, 8.116], [-7.553, 6.206, 8.116], [-3.775, 5.378, 8.152], [-2.512, 3.273, 9.303], [-1.262, 1.395, 9.46], [-2.504, 6.832, 9.309], [-8.838, 8.518, 9.463], [-5.035, 6.828, 9.31], [-6.291, 8.533, 9.48], [-6.29, 4.991, 9.495], [-0.015, 3.241, 9.327], [-1.248, 4.989, 9.499], [-7.554, 6.812, 9.324], [-7.566, 10.355, 9.34], [-3.77, 4.993, 9.505], [-3.818, 6.748, 11.744], [-7.618, 8.795, 11.858], [-1.957, 2.433, 11.852], [-3.7, 4.221, 15.568], [0.649, 3.298, 15.688], [-7.654, 5.879, 15.66], [-2.949, 2.012, 19.428], [-8.684, 8.165, 19.609], [-4.673, 6.646, 19.381]]}}, {"contact_face": "(100)", "contact_strains_percent": [-0.0, -5.7], "area_angstrom2": 53.8, "formula": "C168F24K9", "electron_barrier_eV": 0.57, "hole_barrier_eV": 4.73, "interface_energy_J_per_m2": -4.76, "rough_electron_barriers_at_the_semiconductors_upper_and_lower_faces_from_the_field_in_its_middle_eV": [0.48, 0.66], "k_mesh": [6, 4, 1], "largest_force_eV_per_angstrom": 0.179, "relaxation_settled": true, "thickest_mixed_layer_angstrom": 0.0, "contact_atoms": 9, "contact_atoms_over_3.6_angstrom_from_the_semiconductors": 9, "structure_from_the_learned_potential": {"lattice_angstrom": [[5.035, 0.0, 0.0], [0.0, 10.682, 0.0], [2.352, 1.858, 33.242]], "species": ["K", "K", "K", "K", "F", "F", "F", "F", "F", "F", "F", "F", "F", "F", "F", "F", "C", "C", "C", "C", "C", "C", "C", "C", "C", "C", "C", "C", "C", "C", "C", "C", "C", "C", "C", "C", "C", "C", "C", "C", "C", "C", "C", "C", "C", "C", "C", "C", "C", "C", "C", "C", "C", "C", "C", "C", "C", "C", "C", "C", "C", "C", "C", "C", "C", "C", "C", "C", "C", "C", "C", "C", "C", "C", "C", "C", "C", "C", "C", "C", "C", "C", "C", "C", "C", "C", "C", "C", "C", "C", "C", "C", "C", "C", "C", "C", "C", "C", "C", "C", "C", "C", "C", "C", "C", "C", "C", "C", "C", "C", "C", "C", "C", "C", "C", "C", "C", "C", "C", "C", "C", "C", "C", "C", "C", "C", "C", "C", "C", "C", "C", "C", "C", "C", "C", "C", "C", "C", "C", "C", "C", "C", "C", "C", "C", "C", "C", "C", "C", "C", "C", "C", "C", "C", "C", "C", "C", "C", "C", "C", "C", "C", "C", "C", "C", "C", "C", "C", "C", "C", "C", "C", "C", "C", "C", "C", "C", "C", "C", "C", "C", "C", "C", "C", "F", "F", "F", "F", "F", "F", "F", "F", "F", "F", "F", "F", "K", "K", "K", "K", "K"], "cartesian_positions_angstrom": [[1.338, 3.157, -16.597], [1.288, 6.471, -12.775], [1.268, 10.376, -12.748], [3.786, 3.099, -12.707], [3.78, 5.018, -10.764], [3.78, 8.571, -10.757], [1.254, 1.459, -10.753], [1.261, 8.569, -10.756], [3.778, 1.447, -10.742], [1.26, 4.989, -10.736], [5.029, 10.426, -10.535], [2.523, 6.857, -10.542], [2.529, 10.425, -10.536], [5.029, 6.852, -10.547], [2.509, 3.297, -10.534], [0.005, 3.304, -10.529], [3.777, 5.384, -9.404], [3.778, 8.941, -9.407], [1.258, 1.824, -9.395], [1.26, 8.949, -9.4], [3.775, 1.827, -9.391], [1.259, 5.388, -9.393], [2.522, 9.772, -9.343], [5.034, 9.771, -9.344], [-0.001, 6.21, -9.346], [2.519, 6.211, -9.343], [2.516, 2.651, -9.34], [-0.001, 2.651, -9.336], [3.778, 7.992, -8.194], [1.259, 0.87, -8.192], [3.777, 4.431, -8.195], [1.259, 7.994, -8.194], [3.78, 0.87, -8.19], [1.258, 4.434, -8.189], [2.518, 0.01, -8.159], [5.036, 7.131, -8.166], [5.038, 0.008, -8.162], [2.518, 7.133, -8.162], [2.516, 3.571, -8.159], [5.036, 3.572, -8.156], [3.776, 8.904, -6.922], [1.258, 8.905, -6.921], [1.259, 1.783, -6.92], [2.518, 9.792, -6.91], [3.776, 1.783, -6.919], [3.777, 5.345, -6.925], [-0.001, 9.792, -6.91], [1.259, 5.344, -6.919], [2.517, 2.671, -6.908], [0.0, 6.232, -6.913], [-0.0, 2.671, -6.908], [2.518, 6.231, -6.913], [1.258, 0.888, -5.66], [2.518, 10.682, -5.656], [5.036, 10.682, -5.654], [1.257, 8.009, -5.662], [3.778, 0.889, -5.66], [3.779, 8.009, -5.661], [3.777, 4.449, -5.664], [1.259, 4.449, -5.659], [2.517, 7.122, -5.658], [2.517, 3.56, -5.655], [5.037, 3.56, -5.654], [5.036, 7.12, -5.657], [3.777, 1.782, -4.401], [5.034, 9.791, -4.401], [1.258, 1.782, -4.403], [2.516, 9.79, -4.399], [1.257, 8.904, -4.403], [2.518, 6.232, -4.4], [3.776, 8.903, -4.402], [3.775, 5.342, -4.403], [5.036, 6.229, -4.402], [2.517, 2.669, -4.4], [1.261, 5.342, -4.402], [5.035, 2.671, -4.399], [0.0, 7.121, -3.147], [3.777, 4.451, -3.147], [0.0, 0.0, -3.147], [3.777, 8.011, -3.147], [0.0, 3.561, -3.147], [3.777, 0.89, -3.147], [2.518, 7.121, -3.147], [1.259, 4.451, -3.147], [2.518, 0.0, -3.147], [1.259, 8.011, -3.147], [2.518, 3.561, -3.147], [1.259, 0.89, -3.147], [1.259, 8.902, -1.888], [0.0, 6.231, -1.888], [1.259, 1.78, -1.888], [0.0, 9.792, -1.888], [1.259, 5.341, -1.888], [0.0, 2.67, -1.888], [3.777, 8.902, -1.888], [2.518, 6.231, -1.888], [3.777, 1.78, -1.888], [2.518, 9.792, -1.888], [3.777, 5.341, -1.888], [2.518, 2.67, -1.888], [2.518, 0.0, -0.629], [1.259, 8.011, -0.629], [2.518, 3.561, -0.629], [1.259, 0.89, -0.629], [2.518, 7.121, -0.629], [1.259, 4.451, -0.629], [0.0, 0.0, -0.629], [3.777, 8.011, -0.629], [0.0, 3.561, -0.629], [3.777, 0.89, -0.629], [0.0, 7.121, -0.629], [3.777, 4.451, -0.629], [3.777, 1.78, 0.629], [2.518, 9.792, 0.629], [3.777, 5.341, 0.629], [2.518, 2.67, 0.629], [3.777, 8.902, 0.629], [2.518, 6.231, 0.629], [1.259, 1.78, 0.629], [0.0, 9.792, 0.629], [1.259, 5.341, 0.629], [0.0, 2.67, 0.629], [1.259, 8.902, 0.629], [0.0, 6.231, 0.629], [0.0, 3.561, 1.888], [3.777, 0.89, 1.888], [0.0, 7.121, 1.888], [3.777, 4.451, 1.888], [0.0, 0.0, 1.888], [3.777, 8.011, 1.888], [2.518, 3.561, 1.888], [1.259, 0.89, 1.888], [2.518, 7.121, 1.888], [1.259, 4.451, 1.888], [2.518, 0.0, 1.888], [1.259, 8.011, 1.888], [1.259, 5.341, 3.147], [0.0, 2.67, 3.147], [1.259, 8.902, 3.147], [0.0, 6.231, 3.147], [1.259, 1.78, 3.147], [0.0, 9.792, 3.147], [3.777, 5.341, 3.147], [2.518, 2.67, 3.147], [3.777, 8.902, 3.147], [2.518, 6.231, 3.147], [3.777, 1.78, 3.147], [2.518, 9.792, 3.147], [2.517, -0.0, 4.398], [5.038, 3.559, 4.399], [3.777, 4.446, 4.406], [2.518, 7.121, 4.398], [2.516, 3.558, 4.397], [-0.002, -0.001, 4.399], [-0.002, 7.12, 4.395], [1.258, 0.887, 4.41], [3.776, 8.011, 4.41], [1.259, 8.009, 4.407], [1.26, 4.449, 4.407], [3.776, 0.887, 4.408], [2.518, 6.221, 5.647], [-0.002, 6.222, 5.645], [5.036, 2.659, 5.652], [2.516, 2.659, 5.649], [5.035, 9.783, 5.65], [2.517, 9.784, 5.651], [3.775, 5.357, 5.677], [1.258, 1.796, 5.683], [1.259, 5.361, 5.677], [3.776, 8.924, 5.681], [1.258, 8.92, 5.68], [3.776, 1.796, 5.683], [2.519, 7.144, 6.825], [5.032, 7.145, 6.823], [0.003, 3.583, 6.832], [2.518, 3.582, 6.828], [0.005, 0.02, 6.837], [2.513, 0.021, 6.838], [3.778, 4.404, 6.877], [1.261, 4.411, 6.883], [3.776, 7.972, 6.883], [1.258, 7.965, 6.876], [1.26, 0.85, 6.896], [3.778, 0.84, 6.887], [5.027, 6.498, 8.02], [2.525, 6.495, 8.024], [2.511, 2.937, 8.025], [0.017, 2.944, 8.033], [2.516, 10.059, 8.037], [0.009, 10.06, 8.039], [1.258, 8.353, 8.22], [3.781, 4.804, 8.216], [1.256, 1.227, 8.238], [3.777, 1.235, 8.234], [1.263, 4.783, 8.237], [3.776, 8.346, 8.235], [1.236, 6.702, 10.195], [3.737, 3.277, 10.221], [3.765, 10.174, 10.303], [1.208, 2.013, 13.992], [1.184, 8.233, 14.316]]}, "structure_relaxed_in_r2scan": {"lattice_angstrom": [[5.035, 0.0, 0.0], [0.0, 10.682, 0.0], [2.463, 2.191, 31.38]], "species": ["K", "K", "K", "K", "F", "F", "F", "F", "F", "F", "F", "F", "F", "F", "F", "F", "C", "C", "C", "C", "C", "C", "C", "C", "C", "C", "C", "C", "C", "C", "C", "C", "C", "C", "C", "C", "C", "C", "C", "C", "C", "C", "C", "C", "C", "C", "C", "C", "C", "C", "C", "C", "C", "C", "C", "C", "C", "C", "C", "C", "C", "C", "C", "C", "C", "C", "C", "C", "C", "C", "C", "C", "C", "C", "C", "C", "C", "C", "C", "C", "C", "C", "C", "C", "C", "C", "C", "C", "C", "C", "C", "C", "C", "C", "C", "C", "C", "C", "C", "C", "C", "C", "C", "C", "C", "C", "C", "C", "C", "C", "C", "C", "C", "C", "C", "C", "C", "C", "C", "C", "C", "C", "C", "C", "C", "C", "C", "C", "C", "C", "C", "C", "C", "C", "C", "C", "C", "C", "C", "C", "C", "C", "C", "C", "C", "C", "C", "C", "C", "C", "C", "C", "C", "C", "C", "C", "C", "C", "C", "C", "C", "C", "C", "C", "C", "C", "C", "C", "C", "C", "C", "C", "C", "C", "C", "C", "C", "C", "C", "C", "C", "C", "C", "C", "F", "F", "F", "F", "F", "F", "F", "F", "F", "F", "F", "F", "K", "K", "K", "K", "K"], "cartesian_positions_angstrom": [[1.298, 3.256, -16.884], [1.26, 6.614, -12.97], [1.279, 10.448, -12.961], [3.787, 3.17, -12.978], [3.776, 5.051, -10.818], [3.773, 8.591, -10.779], [1.259, 1.486, -10.826], [1.26, 8.607, -10.819], [3.774, 1.47, -10.817], [1.257, 5.032, -10.803], [5.026, 10.444, -10.541], [2.519, 6.882, -10.539], [2.525, 10.447, -10.538], [5.031, 6.878, -10.541], [2.514, 3.32, -10.534], [0.001, 3.323, -10.535], [3.775, 5.38, -9.427], [3.775, 8.943, -9.428], [1.258, 1.815, -9.424], [1.259, 8.947, -9.422], [3.776, 1.816, -9.424], [1.258, 5.38, -9.42], [2.517, 9.768, -9.368], [5.034, 9.767, -9.369], [-0.001, 6.201, -9.368], [2.517, 6.202, -9.368], [2.516, 2.634, -9.366], [-0.001, 2.635, -9.369], [3.776, 7.991, -8.218], [1.258, 0.871, -8.214], [3.775, 4.428, -8.219], [1.258, 7.992, -8.217], [3.775, 0.872, -8.216], [1.259, 4.429, -8.217], [2.517, 0.005, -8.18], [5.035, 7.123, -8.181], [5.034, 0.005, -8.18], [2.517, 7.124, -8.182], [2.517, 3.56, -8.181], [5.035, 3.56, -8.182], [3.776, 8.901, -6.933], [1.258, 8.902, -6.931], [1.259, 1.781, -6.928], [2.516, 9.79, -6.921], [3.776, 1.78, -6.928], [3.776, 5.339, -6.933], [-0.0, 9.79, -6.922], [1.259, 5.339, -6.932], [2.518, 2.668, -6.921], [0.0, 6.228, -6.922], [-0.001, 2.668, -6.92], [2.518, 6.229, -6.921], [1.259, 0.887, -5.669], [2.518, 10.68, -5.665], [5.034, 10.68, -5.666], [1.26, 8.009, -5.67], [3.776, 0.888, -5.668], [3.776, 8.009, -5.671], [3.777, 4.45, -5.67], [1.259, 4.449, -5.67], [2.518, 7.119, -5.666], [2.518, 3.56, -5.666], [5.035, 3.56, -5.666], [5.035, 7.119, -5.666], [3.776, 1.78, -4.407], [5.035, 9.791, -4.406], [1.259, 1.78, -4.407], [2.518, 9.791, -4.406], [1.259, 8.901, -4.408], [2.517, 6.23, -4.407], [3.776, 8.9, -4.408], [3.777, 5.341, -4.408], [5.036, 6.23, -4.405], [2.518, 2.669, -4.406], [1.259, 5.34, -4.408], [5.036, 2.669, -4.406], [0.0, 7.121, -3.147], [3.777, 4.451, -3.147], [0.0, 0.0, -3.147], [3.777, 8.011, -3.147], [0.0, 3.561, -3.147], [3.777, 0.89, -3.147], [2.518, 7.121, -3.147], [1.259, 4.451, -3.147], [2.518, 0.0, -3.147], [1.259, 8.011, -3.147], [2.518, 3.561, -3.147], [1.259, 0.89, -3.147], [1.259, 8.902, -1.888], [0.0, 6.231, -1.888], [1.259, 1.78, -1.888], [0.0, 9.792, -1.888], [1.259, 5.341, -1.888], [0.0, 2.67, -1.888], [3.777, 8.902, -1.888], [2.518, 6.231, -1.888], [3.777, 1.78, -1.888], [2.518, 9.792, -1.888], [3.777, 5.341, -1.888], [2.518, 2.67, -1.888], [2.518, 0.0, -0.629], [1.259, 8.011, -0.629], [2.518, 3.561, -0.629], [1.259, 0.89, -0.629], [2.518, 7.121, -0.629], [1.259, 4.451, -0.629], [0.0, 0.0, -0.629], [3.777, 8.011, -0.629], [0.0, 3.561, -0.629], [3.777, 0.89, -0.629], [0.0, 7.121, -0.629], [3.777, 4.451, -0.629], [3.777, 1.78, 0.629], [2.518, 9.792, 0.629], [3.777, 5.341, 0.629], [2.518, 2.67, 0.629], [3.777, 8.902, 0.629], [2.518, 6.231, 0.629], [1.259, 1.78, 0.629], [0.0, 9.792, 0.629], [1.259, 5.341, 0.629], [0.0, 2.67, 0.629], [1.259, 8.902, 0.629], [0.0, 6.231, 0.629], [0.0, 3.561, 1.888], [3.777, 0.89, 1.888], [0.0, 7.121, 1.888], [3.777, 4.451, 1.888], [0.0, 0.0, 1.888], [3.777, 8.011, 1.888], [2.518, 3.561, 1.888], [1.259, 0.89, 1.888], [2.518, 7.121, 1.888], [1.259, 4.451, 1.888], [2.518, 0.0, 1.888], [1.259, 8.011, 1.888], [1.259, 5.341, 3.147], [0.0, 2.67, 3.147], [1.259, 8.902, 3.147], [0.0, 6.231, 3.147], [1.259, 1.78, 3.147], [0.0, 9.792, 3.147], [3.777, 5.341, 3.147], [2.518, 2.67, 3.147], [3.777, 8.902, 3.147], [2.518, 6.231, 3.147], [3.777, 1.78, 3.147], [2.518, 9.792, 3.147], [2.517, -0.001, 4.402], [5.034, 3.562, 4.402], [3.776, 4.45, 4.409], [2.516, 7.122, 4.401], [2.518, 3.562, 4.403], [-0.0, -0.001, 4.402], [0.0, 7.122, 4.402], [1.258, 0.888, 4.412], [3.776, 8.009, 4.41], [1.258, 8.009, 4.406], [1.258, 4.449, 4.411], [3.776, 0.887, 4.412], [2.516, 6.226, 5.659], [-0.002, 6.226, 5.659], [5.034, 2.667, 5.662], [2.516, 2.668, 5.662], [5.036, 9.781, 5.658], [2.516, 9.782, 5.657], [3.776, 5.359, 5.695], [1.257, 1.799, 5.696], [1.257, 5.36, 5.699], [3.775, 8.917, 5.697], [1.258, 8.915, 5.694], [3.775, 1.799, 5.698], [2.518, 7.147, 6.849], [5.034, 7.147, 6.847], [-0.003, 3.592, 6.849], [2.515, 3.594, 6.849], [0.0, 0.018, 6.844], [2.517, 0.018, 6.844], [3.774, 4.413, 6.901], [1.256, 4.412, 6.907], [3.776, 7.969, 6.904], [1.258, 7.965, 6.899], [1.258, 0.844, 6.904], [3.776, 0.84, 6.902], [5.03, 6.462, 8.015], [2.523, 6.462, 8.017], [2.517, 2.907, 8.016], [-0.006, 2.905, 8.016], [2.508, 10.027, 8.018], [0.009, 10.031, 8.019], [1.259, 8.303, 8.296], [3.772, 4.751, 8.298], [1.261, 1.196, 8.252], [3.779, 1.187, 8.283], [1.258, 4.736, 8.311], [3.775, 8.304, 8.292], [1.252, 6.538, 10.419], [3.77, 3.152, 10.438], [3.751, 9.997, 10.497], [1.206, 2.001, 14.241], [1.181, 8.732, 14.572]]}}, {"contact_face": "(100)", "contact_strains_percent": [-0.0, -5.7], "area_angstrom2": 53.8, "formula": "C180F24K10", "electron_barrier_eV": 0.34, "hole_barrier_eV": 4.95, "interface_energy_J_per_m2": -4.77, "k_mesh": [4, 4, 1], "largest_force_eV_per_angstrom": 0.271, "relaxation_settled": true, "thickest_mixed_layer_angstrom": 0.0, "contact_atoms": 10, "contact_atoms_over_3.6_angstrom_from_the_semiconductors": 10, "structure_from_the_learned_potential": {"lattice_angstrom": [[0.0, 7.121, 0.0], [-7.553, 0.0, 0.0], [-3.404, 3.48, 37.115]], "species": ["K", "K", "K", "K", "F", "F", "F", "F", "F", "F", "F", "F", "F", "F", "F", "F", "C", "C", "C", "C", "C", "C", "C", "C", "C", "C", "C", "C", "C", "C", "C", "C", "C", "C", "C", "C", "C", "C", "C", "C", "C", "C", "C", "C", "C", "C", "C", "C", "C", "C", "C", "C", "C", "C", "C", "C", "C", "C", "C", "C", "C", "C", "C", "C", "C", "C", "C", "C", "C", "C", "C", "C", "C", "C", "C", "C", "C", "C", "C", "C", "C", "C", "C", "C", "C", "C", "C", "C", "C", "C", "C", "C", "C", "C", "C", "C", "C", "C", "C", "C", "C", "C", "C", "C", "C", "C", "C", "C", "C", "C", "C", "C", "C", "C", "C", "C", "C", "C", "C", "C", "C", "C", "C", "C", "C", "C", "C", "C", "C", "C", "C", "C", "C", "C", "C", "C", "C", "C", "C", "C", "C", "C", "C", "C", "C", "C", "C", "C", "C", "C", "C", "C", "C", "C", "C", "C", "C", "C", "C", "C", "C", "C", "C", "C", "C", "C", "C", "C", "C", "C", "C", "C", "C", "C", "C", "C", "C", "C", "C", "C", "C", "C", "C", "C", "C", "C", "C", "C", "C", "C", "C", "C", "C", "C", "C", "C", "F", "F", "F", "F", "F", "F", "F", "F", "F", "F", "F", "F", "K", "K", "K", "K", "K", "K"], "cartesian_positions_angstrom": [[-6.003, 5.681, -16.123], [-2.206, 1.977, -16.116], [-6.008, 2.215, -12.835], [-2.24, 5.505, -12.824], [-2.523, 3.095, -10.691], [-5.019, 6.652, -10.69], [-0.025, 6.658, -10.682], [-7.53, 3.103, -10.68], [-5.039, 3.125, -10.642], [-2.51, 6.701, -10.631], [-1.243, 1.275, -10.633], [-6.311, 4.832, -10.631], [-3.801, 1.271, -10.626], [-3.752, 4.83, -10.621], [-1.259, 4.79, -10.582], [-6.289, 1.22, -10.567], [-2.518, 2.636, -9.396], [-5.035, 6.197, -9.394], [-0.002, 6.2, -9.385], [0.003, 2.638, -9.38], [-6.296, 5.366, -9.378], [-1.257, 1.806, -9.378], [-3.778, 1.803, -9.369], [-5.036, 2.634, -9.359], [-2.516, 6.196, -9.356], [-3.774, 5.367, -9.361], [-1.258, 5.366, -9.344], [-6.294, 1.806, -9.338], [-2.519, 3.573, -8.188], [-5.035, 0.013, -8.187], [0.0, 3.578, -8.184], [-0.001, 0.016, -8.184], [-5.035, 3.577, -8.176], [-6.295, 4.439, -8.178], [-1.259, 0.878, -8.178], [-3.777, 0.876, -8.176], [-2.518, 0.016, -8.174], [-3.777, 4.436, -8.174], [-1.259, 4.436, -8.166], [-6.294, 0.875, -8.162], [-5.035, 6.228, -6.922], [-2.518, 2.668, -6.923], [-0.0, 6.229, -6.92], [0.0, 2.669, -6.919], [-1.259, 1.781, -6.92], [-6.295, 5.342, -6.919], [-3.777, 1.781, -6.917], [-5.036, 2.669, -6.914], [-3.776, 5.341, -6.916], [-2.517, 6.23, -6.914], [-1.259, 5.34, -6.912], [-6.295, 1.78, -6.91], [-5.035, 0.0, -5.664], [-2.518, 3.561, -5.664], [-1.259, 0.89, -5.663], [-7.554, 0.001, -5.663], [-7.554, 3.561, -5.662], [-6.295, 4.45, -5.662], [-5.035, 3.562, -5.66], [-2.518, 0.001, -5.661], [-3.776, 4.45, -5.661], [-3.777, 0.889, -5.662], [-6.294, 0.889, -5.658], [-1.259, 4.45, -5.659], [-2.518, 2.669, -4.406], [-5.035, 6.23, -4.406], [-1.259, 1.781, -4.405], [-0.0, 2.669, -4.405], [-0.001, 6.23, -4.405], [-3.776, 5.342, -4.404], [-6.295, 5.342, -4.405], [-5.036, 2.67, -4.404], [-3.777, 1.781, -4.405], [-2.518, 6.23, -4.404], [-6.295, 1.78, -4.403], [-1.259, 5.341, -4.403], [0.0, 0.0, -3.147], [-1.259, 4.451, -3.147], [0.0, 3.561, -3.147], [-1.259, 0.89, -3.147], [-5.036, 0.0, -3.147], [-6.294, 4.451, -3.147], [-5.036, 3.561, -3.147], [-6.294, 0.89, -3.147], [-2.518, 0.0, -3.147], [-3.777, 4.451, -3.147], [-2.518, 3.561, -3.147], [-3.777, 0.89, -3.147], [-6.294, 1.78, -1.888], [0.0, 6.231, -1.888], [-6.294, 5.341, -1.888], [0.0, 2.67, -1.888], [-3.777, 1.78, -1.888], [-5.036, 6.231, -1.888], [-3.777, 5.341, -1.888], [-5.036, 2.67, -1.888], [-1.259, 1.78, -1.888], [-2.518, 6.231, -1.888], [-1.259, 5.341, -1.888], [-2.518, 2.67, -1.888], [-5.036, 3.561, -0.629], [-6.294, 0.89, -0.629], [-5.036, 0.0, -0.629], [-6.294, 4.451, -0.629], [-2.518, 3.561, -0.629], [-3.777, 0.89, -0.629], [-2.518, 0.0, -0.629], [-3.777, 4.451, -0.629], [0.0, 3.561, -0.629], [-1.259, 0.89, -0.629], [0.0, 0.0, -0.629], [-1.259, 4.451, -0.629], [-3.777, 5.341, 0.629], [-5.036, 2.67, 0.629], [-3.777, 1.78, 0.629], [-5.036, 6.231, 0.629], [-1.259, 5.341, 0.629], [-2.518, 2.67, 0.629], [-1.259, 1.78, 0.629], [-2.518, 6.231, 0.629], [-6.294, 5.341, 0.629], [-7.553, 2.67, 0.629], [-6.294, 1.78, 0.629], [-7.553, 6.231, 0.629], [-2.518, 0.0, 1.888], [-3.777, 4.451, 1.888], [-2.518, 3.561, 1.888], [-3.777, 0.89, 1.888], [0.0, 0.0, 1.888], [-1.259, 4.451, 1.888], [0.0, 3.561, 1.888], [-1.259, 0.89, 1.888], [-5.036, 0.0, 1.888], [-6.294, 4.451, 1.888], [-5.036, 3.561, 1.888], [-6.294, 0.89, 1.888], [-1.259, 1.78, 3.147], [-2.518, 6.231, 3.147], [-1.259, 5.341, 3.147], [-2.518, 2.67, 3.147], [-6.294, 1.78, 3.147], [-7.553, 6.231, 3.147], [-6.294, 5.341, 3.147], [-7.553, 2.67, 3.147], [-3.777, 1.78, 3.147], [-5.036, 6.231, 3.147], [-3.777, 5.341, 3.147], [-5.036, 2.67, 3.147], [-6.295, 0.89, 4.402], [-3.777, 0.89, 4.404], [-2.518, 0.003, 4.405], [-1.26, 4.45, 4.402], [-6.296, 4.45, 4.407], [-3.777, 4.45, 4.405], [-7.554, 3.562, 4.406], [-5.036, 0.003, 4.407], [-1.26, 0.89, 4.405], [-0.0, 0.004, 4.407], [-5.036, 3.563, 4.406], [-2.519, 3.562, 4.408], [-1.26, 5.34, 5.653], [-6.295, 1.78, 5.653], [-3.778, 1.78, 5.66], [-3.777, 5.342, 5.66], [-2.518, 6.23, 5.659], [0.0, 2.669, 5.664], [-0.001, 6.23, 5.665], [-5.036, 2.669, 5.66], [-6.295, 5.343, 5.663], [-1.259, 1.781, 5.664], [-5.036, 6.228, 5.667], [-2.519, 2.668, 5.667], [-1.26, 4.439, 6.903], [-6.297, 0.877, 6.904], [-3.778, 4.438, 6.918], [-3.778, 0.876, 6.917], [-1.26, 0.88, 6.922], [-6.296, 4.442, 6.922], [-2.518, 0.017, 6.924], [-5.037, 3.579, 6.921], [-7.555, 0.018, 6.932], [-7.553, 3.579, 6.93], [-2.52, 3.577, 6.934], [-5.037, 0.013, 6.934], [-1.257, 5.367, 8.076], [-6.296, 1.805, 8.078], [-3.778, 1.802, 8.104], [-3.774, 5.364, 8.108], [-2.516, 6.194, 8.109], [-5.037, 2.633, 8.103], [-1.258, 1.805, 8.119], [-6.296, 5.366, 8.12], [-7.555, 6.198, 8.13], [0.001, 2.638, 8.13], [-2.519, 2.635, 8.142], [-5.034, 6.193, 8.144], [-1.258, 4.759, 9.292], [-6.294, 1.206, 9.3], [-3.746, 4.806, 9.351], [-3.794, 1.244, 9.352], [-1.247, 1.256, 9.362], [-6.309, 4.815, 9.363], [-2.506, 6.673, 9.4], [-5.043, 3.113, 9.39], [-0.027, 6.638, 9.44], [-7.524, 3.079, 9.437], [-2.533, 3.071, 9.448], [-5.023, 6.63, 9.45], [-5.392, 1.864, 11.559], [-1.732, 5.599, 11.586], [-1.784, 2.019, 14.915], [-5.559, 5.476, 14.887], [-1.831, 5.576, 17.961], [-5.591, 1.918, 17.953]]}, "structure_relaxed_in_r2scan": {"lattice_angstrom": [[0.0, 7.121, 0.0], [-7.553, 0.0, 0.0], [-3.325, 3.524, 36.593]], "species": ["K", "K", "K", "K", "F", "F", "F", "F", "F", "F", "F", "F", "F", "F", "F", "F", "C", "C", "C", "C", "C", "C", "C", "C", "C", "C", "C", "C", "C", "C", "C", "C", "C", "C", "C", "C", "C", "C", "C", "C", "C", "C", "C", "C", "C", "C", "C", "C", "C", "C", "C", "C", "C", "C", "C", "C", "C", "C", "C", "C", "C", "C", "C", "C", "C", "C", "C", "C", "C", "C", "C", "C", "C", "C", "C", "C", "C", "C", "C", "C", "C", "C", "C", "C", "C", "C", "C", "C", "C", "C", "C", "C", "C", "C", "C", "C", "C", "C", "C", "C", "C", "C", "C", "C", "C", "C", "C", "C", "C", "C", "C", "C", "C", "C", "C", "C", "C", "C", "C", "C", "C", "C", "C", "C", "C", "C", "C", "C", "C", "C", "C", "C", "C", "C", "C", "C", "C", "C", "C", "C", "C", "C", "C", "C", "C", "C", "C", "C", "C", "C", "C", "C", "C", "C", "C", "C", "C", "C", "C", "C", "C", "C", "C", "C", "C", "C", "C", "C", "C", "C", "C", "C", "C", "C", "C", "C", "C", "C", "C", "C", "C", "C", "C", "C", "C", "C", "C", "C", "C", "C", "C", "C", "C", "C", "C", "C", "F", "F", "F", "F", "F", "F", "F", "F", "F", "F", "F", "F", "K", "K", "K", "K", "K", "K"], "cartesian_positions_angstrom": [[-5.996, 5.612, -16.28], [-2.208, 1.948, -16.287], [-6.059, 2.13, -13.129], [-2.309, 5.461, -13.105], [-2.513, 3.088, -10.696], [-5.032, 6.65, -10.693], [-0.002, 6.646, -10.696], [-7.545, 3.085, -10.704], [-5.035, 3.089, -10.7], [-2.516, 6.653, -10.689], [-1.261, 1.254, -10.617], [-6.299, 4.812, -10.613], [-3.786, 1.248, -10.613], [-3.776, 4.81, -10.618], [-1.264, 4.804, -10.612], [-6.296, 1.237, -10.606], [-2.518, 2.637, -9.402], [-5.034, 6.198, -9.402], [-0.001, 6.199, -9.402], [0.002, 2.638, -9.4], [-6.294, 5.37, -9.38], [-1.258, 1.809, -9.383], [-3.777, 1.808, -9.381], [-5.035, 2.636, -9.396], [-2.518, 6.194, -9.392], [-3.776, 5.368, -9.377], [-1.259, 5.369, -9.374], [-6.294, 1.811, -9.372], [-2.516, 3.576, -8.205], [-5.033, 0.018, -8.203], [0.002, 3.577, -8.205], [0.001, 0.016, -8.204], [-5.034, 3.578, -8.204], [-6.294, 4.443, -8.19], [-1.258, 0.882, -8.191], [-3.775, 0.882, -8.191], [-2.517, 0.016, -8.201], [-3.775, 4.44, -8.191], [-1.257, 4.44, -8.189], [-6.294, 0.881, -8.188], [-5.033, 6.231, -6.932], [-2.516, 2.671, -6.932], [0.001, 6.231, -6.932], [0.002, 2.672, -6.931], [-1.257, 1.782, -6.928], [-6.293, 5.342, -6.927], [-3.776, 1.782, -6.927], [-5.034, 2.673, -6.93], [-3.775, 5.34, -6.927], [-2.515, 6.23, -6.929], [-1.257, 5.34, -6.925], [-6.292, 1.782, -6.927], [-5.033, -0.0, -5.672], [-2.517, 3.56, -5.671], [-1.256, 0.893, -5.67], [-7.553, -0.001, -5.672], [-7.552, 3.56, -5.67], [-6.294, 4.453, -5.668], [-5.035, 3.562, -5.671], [-2.516, 0.003, -5.672], [-3.775, 4.451, -5.669], [-3.776, 0.892, -5.67], [-6.293, 0.89, -5.671], [-1.258, 4.452, -5.668], [-2.517, 2.671, -4.407], [-5.033, 6.232, -4.408], [-1.257, 1.781, -4.407], [0.003, 2.67, -4.407], [0.001, 6.232, -4.408], [-3.774, 5.341, -4.408], [-6.293, 5.343, -4.406], [-5.035, 2.672, -4.408], [-3.776, 1.781, -4.408], [-2.516, 6.234, -4.41], [-6.292, 1.779, -4.408], [-1.258, 5.342, -4.406], [0.0, 0.0, -3.147], [-1.259, 4.451, -3.147], [0.0, 3.561, -3.147], [-1.259, 0.89, -3.147], [-5.036, 0.0, -3.147], [-6.294, 4.451, -3.147], [-5.036, 3.561, -3.147], [-6.294, 0.89, -3.147], [-2.518, 0.0, -3.147], [-3.777, 4.451, -3.147], [-2.518, 3.561, -3.147], [-3.777, 0.89, -3.147], [-6.294, 1.78, -1.888], [0.0, 6.231, -1.888], [-6.294, 5.341, -1.888], [0.0, 2.67, -1.888], [-3.777, 1.78, -1.888], [-5.036, 6.231, -1.888], [-3.777, 5.341, -1.888], [-5.036, 2.67, -1.888], [-1.259, 1.78, -1.888], [-2.518, 6.231, -1.888], [-1.259, 5.341, -1.888], [-2.518, 2.67, -1.888], [-5.036, 3.561, -0.629], [-6.294, 0.89, -0.629], [-5.036, 0.0, -0.629], [-6.294, 4.451, -0.629], [-2.518, 3.561, -0.629], [-3.777, 0.89, -0.629], [-2.518, 0.0, -0.629], [-3.777, 4.451, -0.629], [0.0, 3.561, -0.629], [-1.259, 0.89, -0.629], [0.0, 0.0, -0.629], [-1.259, 4.451, -0.629], [-3.777, 5.341, 0.629], [-5.036, 2.67, 0.629], [-3.777, 1.78, 0.629], [-5.036, 6.231, 0.629], [-1.259, 5.341, 0.629], [-2.518, 2.67, 0.629], [-1.259, 1.78, 0.629], [-2.518, 6.231, 0.629], [-6.294, 5.341, 0.629], [-7.553, 2.67, 0.629], [-6.294, 1.78, 0.629], [-7.553, 6.231, 0.629], [-2.518, 0.0, 1.888], [-3.777, 4.451, 1.888], [-2.518, 3.561, 1.888], [-3.777, 0.89, 1.888], [0.0, 0.0, 1.888], [-1.259, 4.451, 1.888], [0.0, 3.561, 1.888], [-1.259, 0.89, 1.888], [-5.036, 0.0, 1.888], [-6.294, 4.451, 1.888], [-5.036, 3.561, 1.888], [-6.294, 0.89, 1.888], [-1.259, 1.78, 3.147], [-2.518, 6.231, 3.147], [-1.259, 5.341, 3.147], [-2.518, 2.67, 3.147], [-6.294, 1.78, 3.147], [-7.553, 6.231, 3.147], [-6.294, 5.341, 3.147], [-7.553, 2.67, 3.147], [-3.777, 1.78, 3.147], [-5.036, 6.231, 3.147], [-3.777, 5.341, 3.147], [-5.036, 2.67, 3.147], [-6.294, 0.891, 4.409], [-3.777, 0.89, 4.406], [-2.517, 0.0, 4.412], [-1.26, 4.453, 4.41], [-6.296, 4.451, 4.407], [-3.777, 4.45, 4.406], [-7.554, 3.56, 4.41], [-5.035, 0.0, 4.409], [-1.259, 0.89, 4.405], [0.001, -0.0, 4.411], [-5.037, 3.561, 4.412], [-2.518, 3.562, 4.408], [-1.26, 5.343, 5.665], [-6.294, 1.781, 5.663], [-3.776, 1.78, 5.665], [-3.778, 5.34, 5.665], [-2.519, 6.23, 5.669], [-0.001, 2.669, 5.671], [0.0, 6.23, 5.671], [-5.036, 2.668, 5.669], [-6.294, 5.34, 5.665], [-1.26, 1.778, 5.664], [-5.036, 6.232, 5.67], [-2.517, 2.671, 5.668], [-1.259, 4.443, 6.925], [-6.296, 0.88, 6.924], [-3.778, 4.443, 6.93], [-3.778, 0.881, 6.927], [-1.258, 0.88, 6.927], [-6.297, 4.44, 6.929], [-2.519, 0.017, 6.944], [-5.034, 3.577, 6.942], [-7.553, 0.013, 6.946], [-7.556, 3.575, 6.945], [-2.52, 3.577, 6.946], [-5.034, 0.015, 6.948], [-1.26, 5.372, 8.108], [-6.296, 1.807, 8.109], [-3.778, 1.804, 8.115], [-3.776, 5.364, 8.12], [-2.52, 6.196, 8.139], [-5.036, 2.632, 8.135], [-1.261, 1.803, 8.119], [-6.294, 5.367, 8.121], [-7.553, 6.2, 8.148], [-0.002, 2.635, 8.145], [-2.52, 2.635, 8.148], [-5.034, 6.196, 8.15], [-1.257, 4.781, 9.331], [-6.301, 1.223, 9.337], [-3.775, 4.785, 9.343], [-3.782, 1.228, 9.344], [-1.256, 1.224, 9.34], [-6.294, 4.788, 9.342], [-2.518, 6.634, 9.451], [-5.04, 3.076, 9.442], [-0.009, 6.636, 9.459], [-7.551, 3.066, 9.448], [-2.523, 3.07, 9.448], [-5.03, 6.627, 9.454], [-5.403, 1.851, 11.846], [-1.7, 5.562, 11.87], [-1.739, 1.984, 15.171], [-5.553, 5.478, 15.144], [-1.807, 5.559, 17.753], [-5.615, 1.939, 17.823]]}}], "notes_on_the_results": {"notes": ["at electron barriers under 0.36 eV the Fermi level is inside r²SCAN's own conduction band, whose electrons may hold the barrier up", "in cell 3 the thin contact has sheared, changed its structure or lost its order, as most atoms in its middle have left its crystal's sites, and the interface energy includes what that gained"]}, "run_times": ["structure search with the learned potential PET-MAD, 4 runs (136 to 216 atoms): 949 to 2,011 s each on 16 vCPUs (AMD EPYC).", "r²SCAN relaxation in our DFT code, 4 runs (136 to 216 atoms): 120 to 531 s each on 16 vCPUs (AMD EPYC, Intel Xeon).", "r²SCAN single point in our DFT code, 4 runs (136 to 216 atoms): 198 to 752 s each on 16 vCPUs (AMD EPYC, Intel Xeon)."]}